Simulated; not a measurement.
{"formula": "Y2OS2", "space_group": "P2_1/c", "property": "lattice thermal conductivity", "of": {"temperature_K": 300}, "method": {"name": "the phonons' Boltzmann equation with three-phonon, four-phonon and isotope scattering, and wave-like tunnelling between branches, on forces from r²SCAN", "program": "The DFT code, phono3py 4.13 and FourPhonon 1.3, with our own scripts for the force constants", "known_error": "In our test of r²SCAN near 300 K on 44 crystals that are bonded in three dimensions, it lay typically 13% above single crystals' measured values and 50% above polycrystals', and one in ten was off by a factor of 2."}, "notes": ["The conductivity is a mean over directions, for the perfect lattice as it is at 0 K, whether or not that survives to this temperature.", "The force constants were fitted to the forces in 70 randomly displaced supercells, with Born charges found by perturbation theory with r²SCAN.", "The strongest bonds set the cubic forces' share, which says little of a loosely held atom.", "The carriers' medians are weighted by the heat that each mode carries, and that of the free path needn't be the product of the other two. These medians follow whichever modes still carry the heat, so more scattering can raise them.", "Branches are counted from the lowest at each wavevector.", "The phonons' mesh has 343 wavevectors, and a listed mode's share of the heat is that of all its equivalent wavevectors together. The modes nearest Γ also stand for the longer waves that the mesh misses, so their shares, and those of the lowest frequencies, depend on the mesh.", "Tunnelling between branches is in the conductivity, and is left out of the shares of the heat and of the medians.", "The grains' walls are taken to scatter every phonon. The values by axis within one grain have the bulk crystal's tunnelling.", "An element's sites are numbered in the order in which the structure lists them.", "Wavevectors q are in the reciprocal axes of the conventional cell.", "The remaining notes are on the crystal's structure and ground state.", "The gap in r²SCAN is typically 20 to 30% too narrow, by our tests."], "structure": {"cell": {"a": 8.282, "b": 6.89, "c": 6.866, "beta": 99.48}, "sites": [["Y", "4e", 0.0757, 0.1444, 0.3217], ["Y", "4e", 0.3612, 0.5541, 0.2497], ["O", "4e", 0.1166, 0.0872, 0.6494], ["S", "4e", 0.1801, 0.6335, 0.5758], ["S", "4e", 0.4241, 0.2234, 0.4694]], "relaxed_in": "r²SCAN", "starting_structure": "a measured one from the Crystallography Open Database"}, "values": {"conductivity_W_per_m_K": 3.9, "conductivity_by_axis_W_per_m_K": {"a": 3.5, "b": 4.6, "c": 3.8}, "principal_conductivities_W_per_m_K": [3.4, 3.9, 4.6], "isotopically_pure_conductivity_W_per_m_K": 3.9, "conductivity_in_100_nm_grains_W_per_m_K": 2.8, "conductivity_by_axis_within_one_100_nm_grain_W_per_m_K": {"a": 2.5, "b": 3.2, "c": 2.7}, "frequency_below_which_heat_is_carried_in_100_nm_grains_cm-1": {"50%": 69, "90%": 192}, "percent_of_heat_by_the_lowest_three_branches_in_100_nm_grains": 60, "lattice_thermal_diffusivity_mm2_per_s": 2.1, "isochoric_heat_capacity_MJ_per_m3_K": 1.89, "heat_carriers": {"median_free_path_nm": 36, "median_speed_km_per_s": 2.9, "median_lifetime_ps": 11, "percent_of_heat_capacity_that_carries_half_the_heat": 0.79}, "frequency_below_which_heat_is_carried_cm-1": {"50%": 55, "90%": 163}, "percent_of_heat_by_frequency_cm-1": {"0 to 25": 7, "25 to 50": 35, "50 to 75": 25, "75 to 100": 8, "100 to 125": 6, "125 to 150": 6, "150 to 175": 4, "175 to 200": 2, "200 to 225": 1, "over 225": 5}, "percent_of_heat_by_branch": {"1": 24, "2": 25, "3": 22, "4": 3, "5": 2, "6": 1, "7 to 60": 23}, "modes_that_carry_the_most_heat": [{"branch": 3, "at": "q = (0, 1/7, 0)", "equivalent_wavevectors": 2, "frequency_cm-1": 41, "speed_km_per_s": 5.8, "lifetime_ps": 36, "percent_of_heat": 4.2}, {"branch": 3, "at": "q = (1/7, 0, 0)", "equivalent_wavevectors": 2, "frequency_cm-1": 33, "speed_km_per_s": 5.5, "lifetime_ps": 31, "percent_of_heat": 2.5}, {"branch": 3, "at": "q = (1/7, 1/7, 0)", "equivalent_wavevectors": 4, "frequency_cm-1": 54, "speed_km_per_s": 5.5, "lifetime_ps": 15, "percent_of_heat": 2.5}, {"branch": 3, "at": "q = (0, 1/7, 1/7)", "equivalent_wavevectors": 4, "frequency_cm-1": 60, "speed_km_per_s": 5.8, "lifetime_ps": 13, "percent_of_heat": 2.4}, {"branch": 3, "at": "q = (0, 0, 1/7)", "equivalent_wavevectors": 2, "frequency_cm-1": 41, "speed_km_per_s": 5.6, "lifetime_ps": 20, "percent_of_heat": 2.1}, {"branch": 2, "at": "q = (1/7, 1/7, 0)", "equivalent_wavevectors": 4, "frequency_cm-1": 30, "speed_km_per_s": 3.3, "lifetime_ps": 32, "percent_of_heat": 1.9}, {"branch": 1, "at": "q = (1/7, 0, 0)", "equivalent_wavevectors": 2, "frequency_cm-1": 18, "speed_km_per_s": 3.1, "lifetime_ps": 70, "percent_of_heat": 1.8}, {"branch": 1, "at": "q = (1/7, 1/7, 0)", "equivalent_wavevectors": 4, "frequency_cm-1": 27, "speed_km_per_s": 3.0, "lifetime_ps": 33, "percent_of_heat": 1.7}], "heat_capacity_weighted_anharmonic_linewidth_percent_of_frequency": 1.4, "cubic_forces_at_classical_thermal_displacements_percent_of_harmonic": 15, "four_phonon_percent_of_heat_carrying_phonons_scattering": 4, "tunnelling_percent_of_conductivity": 8}, "ground_state": {"method": "r²SCAN", "program": "dft", "energy_above_hull_meV_per_atom": 11, "magnetic_order": "none"}, "notes_on_the_results": {"notes": ["The direction of the lowest principal value lies 25° from the normal to b and c.", "The conductivity would be 4% higher without four-phonon scattering, and unchanged in the relaxation-time approximation.", "Our own correction for the longest sound waves, which phono3py's mesh samples poorly, gives 14% of the conductivity.", "Tunnelling isn't calculated again for the mean values without four-phonon scattering, with one isotope of each element and in grains, but is held at 0.31 W/(m K).", "By the fitted force constants, the lowest optical mode at Γ is 84 cm⁻¹, with 74% of its kinetic energy on Y (70% on Y1) and 24% on S (24% on S1); and the lowest mode of the waves that double the cell, at q = (1/2, 0, 0), is 60 cm⁻¹, moving the atoms mostly along c, with 73% of its kinetic energy on Y (60% on Y2 and 13% on Y1) and 25% on S (21% on S2).", "A separate calculation of its harmonic spectrum, by frozen waves, found no imaginary mode at its own wavevectors."]}, "run_times": {"this_property": ["Drawing of randomly displaced supercells: 2 s on 4 vCPUs (AMD EPYC).", "r²SCAN single point, 74 runs: from 7 s (80 atoms, 2 k-points) to 38 s (100 atoms, 2×2×2 k-mesh) on 16 vCPUs (AMD EPYC), summing to 17 min.", "r²SCAN DFPT permittivity and Born charges with their ground state (20 atoms, 24 k-points, further k-points of its own for the field's response): 24 s on 16 vCPUs (AMD EPYC).", "phono3py and FourPhonon, phonon Boltzmann transport with three-phonon scattering and randomly sampled four-phonon processes, after a fit of force constants to given forces (20 atoms, 343 three-phonon q-points): 5.0 min on 16 vCPUs (AMD EPYC).", "Together these used 5.9 vCPU-hours."]}}